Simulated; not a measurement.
{"formula": "Li3TlTiS4", "space_group": "P-43m", "property": "point defect", "of": {"defect": "Tl vacancy"}, "method": {"name": "DD-RSH-CAM supercell at one k-point, with the atoms held where r²SCAN+rVV10 left them after a search in PBEsol, and corrected for its size", "program": "VASP 6.6.1, with our DFT code for the band gap and the permittivities, and pydefect 0.10.1 for the correction"}, "notes": ["Charges from +1 to −1 were calculated, in a supercell of 54 atoms whose images lie 10.5 Å apart. There, at one mean-value k-point, away from Γ, VASP relaxed seven defect structures with PBEsol, and then, with r²SCAN+rVV10, the best at each charge that the defect held. A relaxation stops, often at its first step in the second functional, once it is predicted to gain under 4 meV more in the first or 8 meV in the second, and that gain is counted. One that runs out of steps may have up to 50 meV left. The size correction (after Kumagai and Oba) uses a static permittivity of 7.6.", "The remaining notes are on the crystal's structure and ground state.", "The gap in r²SCAN+rVV10 is typically 20 to 30% too narrow, by our tests."], "caution": "Some of these results are doubtful; see the notes after them.", "values": {"host_band_gap_eV": 4.6, "stable_charges": null, "transition_levels": [{"charges": "+1/-1", "above_valence_band_eV": null, "below_conduction_band_eV": null}]}, "structure": {"cell": {"a": 6.075}, "sites": [["Li", "3c", 0, 0.5, 0.5], ["Tl", "1a", 0, 0, 0], ["Ti", "1b", 0.5, 0.5, 0.5], ["S", "4e", 0.2869, 0.2869, 0.2869]], "relaxed_in": "r²SCAN+rVV10", "starting_structure": "a calculated one, made by putting other elements into a structure from the Materials Project or the Crystallography Open Database and relaxing it with the learned potential PET-OMat"}, "ground_state": {"method": "r²SCAN+rVV10", "program": "our DFT code", "energy_above_hull_meV_per_atom": 75, "magnetic_order": "none"}, "notes_on_the_results": {"notes": ["VASP then ran DD-RSH-CAM on three of the defect's structures and on the perfect cell, with the atoms held. Those are the states that were stable in r²SCAN or might become so, and the hybrid hasn't tested any other charge. The valence-band top is the perfect cell's highest level, moved by r²SCAN's step from its k-point to the true top, and the gap of 4.6 eV is DD-RSH-CAM's by our DFT code. These values leave out spin–orbit coupling, which narrows the ground state's gap by 0.07 eV. DD-RSH-CAM's share of exact exchange falls from 100% at short range to 23% at long range, which is the inverse of the crystal's electronic permittivity, and is half way between at 0.4 Å. Where a band edge is made of d levels whose shell isn't full, DD-RSH-CAM's gap can be far too wide: by 1 to 3 eV in the monoxides from MnO to NiO (Liu et al., 2020, J. Phys.: Condens. Matter 32, 015502). In our tests it is 0.7 eV too wide in TiO₂, whose shell is empty, and in LiCoO₂, whose cobalt has no moment, it is 6.5 eV where HSE06 gives 4.2.", "The study in r²SCAN has these doubts. At a charge of +1, but for the move of the valence-band top to HSE06's, holes are bound hardly more deeply than in the perfect crystal, if at all, and may lie on the host. So that charge isn't counted. Whether a charge more positive than −1 is stable isn't known, since that turns on an energy that this method can't give. The hybrid ran only on its structures, so a level beside a charge of +1 isn't settled here either.", "As the Fermi level rises through the gap, the defect's charge seems to go from +1 to −1. (+1/−1) isn't settled, and came out 1.21 eV above the valence-band top and 3.39 eV below the conduction-band bottom. It takes more than one electron at once (negative U), and there the charge 0 lies 0.53 eV higher.", "Counting from the valence-band top, the study from r²SCAN+rVV10's energies, in HSE06's gap of 3.6 eV, has (+1/−1) at 0.72 eV. That puts (+1/−1) 2.88 eV below HSE06's conduction-band bottom. Not all of that study's levels are settled.", "At a charge of −1, its 4 nearest S (at first 3.02 Å away) move about 0.05 Å inwards. At a charge of +1, its 4 nearest S (at first 3.02 Å away) move by under 0.05 Å on average.", "At a charge of +1 at least one starting structure didn't settle, or rearranged the whole cell, and is left out."], "on_the_method": {"known_error": "This sort of defect wasn't checked systematically, but donors' levels deeper than 0.1 eV were 0.4 eV from measured ones on average, and anion vacancies' 0.2 eV."}}, "run_times": {"this_property": ["Our DFT code, r²SCAN DFPT permittivity and Born charges with their ground state (9 atoms, 5×5×5 k-mesh, further k-points of its own for the field's response): 11 s on 16 vCPUs (Intel Xeon).", "Our DFT code, RPA@r²SCAN dielectric matrix at one q-point with its ground state (9 atoms, 4 k-points, 935 empty bands, 150 eV screening cutoff): 14 s on 16 vCPUs (Intel Xeon).", "Our DFT code, DD-RSH-CAM single point (9 atoms, 54 k-points): 32 s on 16 vCPUs (Intel Xeon).", "Our DFT code, DD-RSH-CAM's screened stand-in single point with band energies, 2 runs (9 atoms, 54 k-points, bands at 2 k-points): 46 to 62 s each on 16 vCPUs (Intel Xeon).", "Our DFT code, r²SCAN single point, 2 runs (9 atoms): 7 s (256 k-points) and 8 s (54 k-points) on 4 vCPUs (AMD EPYC).", "Our DFT code, r²SCAN single point with band energies, 3 runs (9 atoms): from 8 s (54 k-points, bands at 19 k-points) to 8 s (5×5×5 k-mesh, bands at 4 k-points) on 4 vCPUs, summing to 24 s.", "Our DFT code, HSE06 single point with band energies, 2 runs (9 atoms, 54 k-points): 23 s (bands at 2 k-points) and 30 s (bands at 1 k-point) on 16 vCPUs (Intel Xeon).", "Our DFT code, r²SCAN DFPT Γ-point phonons, permittivity and Born charges with their ground state (9 atoms, 5×5×5 k-mesh, further k-points of its own for the field's response): 20 s on 16 vCPUs (Intel Xeon).", "pydefect, finite-size charge corrections, 12 runs: 2 to 3 s each on 4 vCPUs (AMD EPYC), summing to 27 s.", "Its runs, timed or not, include those on the perfect crystal, and the semilocal search for the defect's structures."]}}